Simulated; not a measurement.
{"material": "amorphous Si₇₈Al₂₂ oxynitride with 33% N", "family": "silicate glasses and oxynitrides", "design": {"base": "Si", "second": "Al", "second_percent": 22, "third": null, "third_percent": 0, "fourth": null, "fourth_percent": 0, "nitrogen": 33}, "nominal_atomic_percent": {"Al": 8.39, "N": 20.42, "O": 41.45, "Si": 29.74}, "method": "One cell of this glass, which learned potentials quenched from the melt and DFT then relaxed. One cell's values scatter about the glass's. Springs kept the hot anions from pairing. So fast a quench leaves more disorder than a real glass has, and the composition may really crystallise or unmix. VASP then calculated the cells in r²SCAN+rVV10 at one k-point, without spin. A cell counts as relaxed if no force is over 0.15 eV/Å. A learned potential proposes how the ions follow a strain or a field, and directions in which it slides are pinned. That can leave one cell's modulus a fifth too high. The moduli are Voigt's averages, an upper bound. Neighbours are counted within 1.32 times the cation's usual distance to its three nearest anions, and their means are over the cations. The mean bond length averages each kind of bond's median. The formation energy is from the elements' crystals and molecules, whose runs had their own cutoff and k-meshes, with no correction. The electrons' responses are plain r²SCAN's. The spectrum is of independent electrons on a finer mesh, with the empty bands raised by HSE06's shift. Tauc's line is fitted where α is 30,000 to 200,000 per cm, and no gap is given where it ends well below the cells' lowest transitions. The index is at 633 nm, from ε∞ in a finite field, with that spectrum's dispersion.", "check_against_measurements": {"summary": "Against measurements on dense films and bulk glasses of oxides and oxynitrides, this method's mean error, and its root-mean-square error in a change, were: density 1% low and 5% (45 cases); Young's modulus 18% low and 21% (29 cases); index 1% high and 3% (34 cases); dielectric constant κ 3% low and 37% (76 cases); Tauc gap 13% low and 23% (31 cases, and 1 with no value). Over amorphous materials of all sorts, they were 1% high and 2% for 50 bond lengths, and 1% high and 13% for 53 coordination numbers. No formation energy or thermal conductivity was compared.", "properties": {"density": {"bar": "met", "least_change_taken_as_resolved": "12%"}, "Young's modulus": {"bar": "missed, with an error in a change of 21% (23% among films), against a bar of 11% and 64% for predicting no change", "least_change_taken_as_resolved": "26%"}, "refractive index": {"bar": "missed, with an error in a change of 4.1% among films, against a bar of 3.5% and 19% for predicting no change", "least_change_taken_as_resolved": "7%"}, "dielectric constant κ": {"bar": "missed, with an error in a change of 37% (45% among films), against a bar of 15% and 90% for predicting no change", "least_change_taken_as_resolved": "57%"}, "Tauc gap": {"bar": "missed, with an error in a change of 23%, against a bar of 9% and 39% for predicting no change", "least_change_taken_as_resolved": "26%"}, "mean bond length": {"bar": "missed, with an error in a change of 2.7% among films, against a bar of 2% and 22% for predicting no change", "least_change_taken_as_resolved": "4%"}, "mean coordination number": {"bar": "missed, with an error in a change of 13% (15% among films), against a bar of 10% and 69% for predicting no change", "least_change_taken_as_resolved": "17%"}}}, "atoms_in_the_cell": {"Al": 8, "N": 20, "O": 40, "Si": 29}, "density_g_per_cm3": 2.866, "youngs_modulus_gpa": 164.0, "mean_coordination": 4.0, "mean_bond_length_angstrom": 1.702, "formation_energy_ev_per_atom": -2.304, "static_dielectric_constant": 6.722, "refractive_index": 1.741, "tauc_gap_ev": 5.2, "bulk_modulus_gpa": 105.768, "shear_modulus_gpa": 66.045, "electronic_dielectric_constant": 2.974, "hse06_gap_between_levels_at_gamma_ev": 3.987, "failures": [], "structure_from_the_learned_potential": {"cubic_cell_side_angstrom": 10.465, "positions_angstrom": {"Al": [[5.17, 3.379, 8.819], [1.771, 5.785, 9.39], [7.711, 3.302, 1.655], [8.429, 5.222, 3.182], [3.315, 8.007, 8.598], [7.902, 7.811, 5.532], [5.203, 8.682, 4.152], [1.943, 6.377, 2.651]], "N": [[4.182, 2.516, 7.545], [0.444, 3.116, 4.668], [7.648, 6.48, 6.78], [3.71, 9.255, 5.12], [5.991, 2.294, 5.117], [0.041, 5.616, 10.142], [8.255, 6.65, 1.504], [7.869, 4.326, 0.078], [1.166, 2.322, 7.246], [1.924, 1.468, 9.476], [9.067, 9.285, 5.815], [6.805, 4.26, 3.0], [7.489, 9.107, 7.875], [10.012, 0.089, 8.504], [10.41, 2.887, 9.771], [1.104, 8.148, 5.731], [0.961, 10.123, 0.755], [3.738, 0.635, 0.821], [2.413, 4.108, 9.053], [9.342, 3.78, 2.37]], "O": [[8.968, 4.516, 8.158], [7.62, 6.834, 9.449], [1.903, 5.255, 4.141], [4.94, 2.993, 0.007], [10.434, 1.331, 2.595], [2.478, 3.03, 1.128], [8.115, 1.231, 6.806], [6.305, 4.362, 8.005], [4.794, 10.169, 3.087], [4.822, 8.284, 7.816], [8.727, 0.112, 0.278], [2.262, 0.324, 3.114], [9.82, 8.235, 10.353], [3.303, 5.85, 1.727], [8.06, 7.172, 3.948], [6.193, 9.933, 0.751], [0.713, 0.396, 5.411], [5.67, 6.153, 0.525], [3.528, 1.406, 5.156], [0.161, 9.325, 3.42], [7.292, 1.603, 1.792], [7.964, 9.408, 2.472], [4.121, 8.393, 1.061], [0.492, 6.889, 1.945], [0.518, 5.538, 6.451], [6.289, 8.656, 5.543], [3.343, 6.694, 9.831], [8.631, 1.854, 4.338], [4.522, 4.506, 4.429], [2.678, 4.218, 6.292], [7.976, 3.812, 5.973], [4.62, 2.575, 2.651], [2.705, 9.433, 9.265], [1.847, 7.023, 8.043], [9.743, 5.564, 4.285], [5.439, 0.289, 6.882], [2.578, 7.757, 3.436], [5.918, 7.796, 2.843], [3.473, 6.66, 5.648], [9.782, 7.551, 7.855]], "Si": [[0.454, 4.831, 4.976], [9.407, 4.309, 9.712], [0.814, 10.454, 2.431], [4.002, 2.351, 1.167], [7.562, 0.107, 1.37], [10.026, 9.824, 10.189], [0.587, 7.082, 6.98], [2.66, 7.962, 5.013], [9.922, 6.84, 0.746], [9.775, 2.578, 3.374], [8.136, 7.462, 8.081], [0.888, 1.924, 5.696], [8.715, 10.21, 7.255], [7.248, 5.891, 0.253], [2.401, 0.114, 10.325], [2.637, 3.239, 7.601], [1.662, 3.003, 10.183], [3.28, 5.134, 5.142], [7.526, 7.843, 2.587], [0.074, 9.363, 5.041], [7.668, 4.817, 7.227], [4.818, 1.653, 6.218], [0.423, 1.589, 8.659], [5.905, 9.221, 7.115], [7.669, 2.265, 5.561], [3.47, 0.131, 4.128], [4.728, 9.858, 1.389], [5.574, 3.431, 3.734], [4.203, 6.77, 0.789]]}}, "structure_relaxed_by_dft": {"cubic_cell_side_angstrom": 10.416, "positions_angstrom": {"Al": [[5.111, 3.429, 8.845], [1.752, 5.767, 9.365], [7.708, 3.258, 1.657], [8.409, 5.183, 3.198], [3.304, 7.946, 8.546], [7.855, 7.792, 5.49], [5.144, 8.658, 4.13], [1.947, 6.368, 2.665]], "N": [[4.172, 2.518, 7.575], [0.612, 3.024, 4.597], [7.569, 6.48, 6.738], [3.663, 9.294, 5.115], [5.879, 2.217, 5.073], [0.023, 5.578, 10.089], [8.22, 6.587, 1.497], [7.823, 4.265, 0.071], [1.256, 2.284, 7.137], [1.925, 1.468, 9.413], [9.015, 9.269, 5.75], [6.789, 4.214, 2.985], [7.453, 9.077, 7.837], [9.984, 0.081, 8.412], [10.351, 2.865, 9.648], [1.079, 8.071, 5.687], [0.96, 10.06, 0.716], [3.725, 0.642, 0.803], [2.412, 4.106, 9.05], [9.333, 3.754, 2.37]], "O": [[8.882, 4.51, 8.087], [7.577, 6.794, 9.411], [1.924, 5.276, 4.155], [4.9, 3.033, 0.079], [10.297, 1.272, 2.554], [2.404, 2.999, 1.152], [8.01, 1.23, 6.79], [6.213, 4.436, 8.027], [4.759, 10.155, 3.074], [4.817, 8.203, 7.783], [8.679, 0.132, 0.226], [2.229, 0.384, 3.046], [9.744, 8.199, 10.301], [3.293, 5.805, 1.747], [8.05, 7.102, 3.925], [6.177, 9.857, 0.733], [0.817, 0.346, 5.361], [5.639, 6.106, 0.532], [3.254, 1.475, 5.191], [0.185, 9.24, 3.382], [7.234, 1.579, 1.796], [7.97, 9.343, 2.432], [4.094, 8.353, 1.067], [0.502, 6.866, 1.939], [0.557, 5.448, 6.459], [6.243, 8.644, 5.506], [3.32, 6.663, 9.8], [8.595, 1.891, 4.347], [4.551, 4.545, 4.424], [2.743, 4.226, 6.287], [7.783, 3.803, 5.948], [4.527, 2.556, 2.695], [2.71, 9.387, 9.184], [1.837, 6.988, 8.01], [9.69, 5.44, 4.355], [5.341, 0.279, 6.879], [2.645, 7.744, 3.424], [5.897, 7.774, 2.84], [3.505, 6.691, 5.652], [9.726, 7.496, 7.805]], "Si": [[0.503, 4.718, 4.982], [9.345, 4.271, 9.63], [0.781, 10.387, 2.383], [3.939, 2.35, 1.191], [7.543, 0.097, 1.347], [9.982, 9.784, 10.095], [0.58, 7.009, 6.939], [2.65, 7.964, 5.012], [9.872, 6.801, 0.741], [9.785, 2.556, 3.393], [8.082, 7.434, 8.046], [1.341, 1.835, 5.544], [8.672, 10.176, 7.195], [7.21, 5.83, 0.249], [2.4, 0.113, 10.246], [2.631, 3.251, 7.602], [1.619, 2.983, 10.137], [3.307, 5.166, 5.142], [7.505, 7.786, 2.568], [0.087, 9.329, 5.006], [7.562, 4.831, 7.191], [4.747, 1.659, 6.25], [0.459, 1.582, 8.524], [5.871, 9.175, 7.089], [7.581, 2.244, 5.537], [3.408, 0.167, 4.076], [4.709, 9.82, 1.37], [5.534, 3.423, 3.716], [4.18, 6.73, 0.8]]}}, "run_times": ["melt and quench on the learned potential PET-MAD-S 1.6 (with VASP's single points, to correct its pressure), 6 runs (97 to 102 atoms): 6,674 to 8,398 s each on 4 vCPUs (AMD EPYC).", "r²SCAN+rVV10 relaxation in VASP, 6 runs (97 to 102 atoms): 180 to 763 s each on 16 vCPUs (AMD EPYC, Intel Xeon).", "r²SCAN response to a field in VASP, 4 runs (97 to 102 atoms): 345 to 1,116 s each on 16 vCPUs (AMD EPYC, Intel Xeon).", "r²SCAN+rVV10 force constants in VASP, 4 runs (97 to 102 atoms): 341 to 834 s each on 16 vCPUs (AMD EPYC, Intel Xeon).", "r²SCAN+rVV10 elastic constants in VASP, 6 runs (97 to 102 atoms): 628 to 1,330 s each on 16 vCPUs (AMD EPYC, Intel Xeon).", "HSE06 levels in VASP, 4 runs (97 to 102 atoms): 72 to 111 s each on 16 vCPUs (AMD EPYC, Intel Xeon).", "r²SCAN optical spectrum in VASP, 4 runs (97 to 102 atoms): 304 to 454 s each on 16 vCPUs (AMD EPYC, Intel Xeon)."]}